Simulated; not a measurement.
{"formula": "Rh2Se3", "space_group": "P-31c", "property": "electric field gradients and quadrupole couplings", "method": {"name": "r²SCAN", "program": "dft", "known_error": "In our tests on 74 crystals, 83 quadrupole couplings of various elements lay typically 10% from the measured ones, and within 25% four times in five, though small ones can be far off."}, "notes": ["The gradients are for atoms at rest. Vzz is the tensor's principal value of largest size. A site's number counts its element's sites in the structure's order."], "caution": "Some of these results are doubtful; see the notes after them.", "values": {"sites": {"Rh1": {"Vzz_1e21_V_per_m2": 3.0, "asymmetry": 0.0, "Vzz_axis": "along c"}, "Rh2": {"Vzz_1e21_V_per_m2": -4.73, "asymmetry": 0.0, "Vzz_axis": "along c"}, "Rh3": {"Vzz_1e21_V_per_m2": 2.1, "asymmetry": 0.0, "Vzz_axis": "along c"}, "Se": {"Vzz_1e21_V_per_m2": 10.8, "asymmetry": 0.05}}}, "structure": {"cell": {"a": 6.37, "c": 11.246}, "sites": [["Rh", "2b", 0, 0, 0], ["Rh", "2c", "1/3", "2/3", 0.25], ["Rh", "4f", "1/3", "2/3", 0.5185], ["Se", "12i", 0.0203, 0.3457, 0.1156]], "relaxed_in": "r²SCAN", "starting_structure": "a calculated one from the Open Quantum Materials Database"}, "ground_state": {"method": "r²SCAN", "program": "dft", "energy_above_hull_meV_per_atom": 47, "magnetic_order": "none"}, "notes_on_the_results": {"notes": ["By Löwdin's projections, Rh1's d orbitals hold 8.16 electrons, and dxy + dx²−y² − (dxz + dyz)/2 − dz² is +0.03, with z along the axis of Vzz; Rh2's d orbitals hold 8.22 electrons, and dxy + dx²−y² − (dxz + dyz)/2 − dz² is −0.08, with z along the axis of Vzz; Rh3's d orbitals hold 8.17 electrons, and dxy + dx²−y² − (dxz + dyz)/2 − dz² is −0.04, with z along the axis of Vzz. These counts move charge from anions to cations, so they compare only between sites with like neighbours, and to about 0.03 electron. A positive imbalance makes Vzz more positive, but uneven p orbitals, which aren't counted, often outweigh it.", "At Se, a coarser mesh of k-points may change the gradient by up to a quarter, or by 0.04 × 10²¹ V/m² where it is small.", "The remaining notes are on the crystal's structure and ground state.", "The crystal lies 47 meV per atom above another structure of this formula, one from the Materials Project in space group Pbcn."]}, "run_times": {"this_property": ["r²SCAN single point with electric field gradients, 2 runs (20 atoms): 30 s (320 k-points) and 51 s (600 k-points) on 16 vCPUs (Intel Xeon).", "r²SCAN single point (20 atoms, 320 k-points): 22 s on 16 vCPUs (Intel Xeon).", "Together these used 27 vCPU-minutes."]}}